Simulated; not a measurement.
{"formula": "BiMnO3", "space_group": "C2/c", "property": "surface energy and work function", "of": {"face": "(0 0 1)", "termination": "half a plane of Mn, with O at 0.76 Å beneath it as cut"}, "method": {"name": "r²SCAN on a slab", "program": "dft", "known_error": "In our r²SCAN tests on four faces of Fe and Ni, work functions were 0.25 to 1.0 eV too low, and Fe's mean surface energy matched measurement; other magnets' are untested."}, "notes": ["The slab was started in the crystal's magnetic order, and no other was tried at the face.", "The surface stress is rough: in our test on one face of a metal, it went from 0.8 to 1.9 N/m with the mesh and the thickness.", "The moments are sizes, for each element's outermost atoms, however deep those lie. Each is within a sphere whose radius is about 0.4 of its atom's shortest bond, so a change in that bond at the face changes the value by that alone.", "The cut leaves half of one plane on each side, and a face that ends in a whole plane can have very different values.", "The cut breaks 11.3 Mn–O (1.93 to 1.98 Å) and 7.5 Bi–O (2.46 Å) bonds per nm², besides 7.5 Bi–O (2.85 Å) contacts, for the two new faces together.", "The slab's atoms weren't shaken in DFT, so any distortion that orders the orbitals at the face may have been missed. In our tests with a U on six faces whose ions have a choice of orbitals, shaking lowered two surface energies, by 12 and 23%.", "The slab is bare and stoichiometric. A learned potential (PET-OMat) chose its cut and starting positions, from which r²SCAN relaxed it, with its middle held. A reconstruction may have been missed, and no other thickness was tried.", "The values leave out spin–orbit coupling.", "The remaining notes are on the crystal's structure and ground state.", "Without a U, r²SCAN can turn an insulating oxide or halide with moments into a metal.", "r²SCAN can give a metal moments that are too large, or that the real one lacks, and can choose the wrong order."], "caution": "Some of these results are doubtful; see the notes after them.", "structure": {"cell": {"a": 9.59, "b": 5.534, "c": 9.67, "beta": 108.15}, "sites": [["Bi", "8f", 0.134, 0.2092, 0.6274], ["Mn", "4c", 0.25, 0.25, 0], ["Mn", "4e", 0, 0.243, 0.25], ["O", "8f", 0.0908, 0.1916, 0.0831], ["O", "8f", 0.1589, 0.4663, 0.3804], ["O", "8f", 0.1499, 0.0375, 0.8422]], "relaxed_in": "r²SCAN", "starting_structure": "a calculated one from the Materials Project", "slab": {"atoms": 80, "thickness_A": 18.4, "surface_cell": {"a": 5.54, "b": 9.59, "gamma": 90.0}}}, "values": {"surface_energy_J_per_m2": 1.15, "work_function_eV": 3.48, "tensile_surface_stress_averaged_over_directions_N_per_m": 0.1, "outer_atoms_move_out_from_slab_middle_A": {"Mn": -0.3}, "moment_within_spheres_of_topmost_atoms_μB": {"Mn": 3.53}, "their_moment_within_spheres_in_the_crystal_μB": {"Mn": 3.02}}, "ground_state": {"method": "r²SCAN", "program": "dft", "energy_above_hull_meV_per_atom": 34, "magnetic_order": "ferromagnetic", "kind_of_order_is_decided_in_this_method": false}, "notes_on_the_results": {"notes": ["In r²SCAN+U (U = 1.7 eV on Mn) the crystal has a gap of 0.31 eV. Here it's relaxed and cut without the U, which our slabs keep only for closed shells, or for magnets with a clear gap. The slab's d or f electrons may still have settled in other orbitals than the crystal's, which isn't checked directly.", "Another cut of this face gives 1.15 J/m², as the mean of its two sides.", "Another cut of this face gives 1.12 J/m², as the mean of its two sides.", "The remaining notes are on the crystal's structure and ground state.", "A state with opposed spins, which keeps the starting structure's unequal bonds, lies a little higher, and the real crystal may be in it."]}, "run_times": {"this_property": ["The learned potential PET-OMat, first guess at the structure, which DFT may not use (20 atoms): 11 s on 4 vCPUs (AMD EPYC).", "The learned potential PET-OMat, screening and relaxations of candidate slabs, 3 runs (at most 96 atoms): from 2.0 min (1 face) to 11 min (15 faces) on 16 vCPUs (AMD EPYC), summing to 17 min.", "r²SCAN relaxation in a fixed cell, 5 runs (spin-polarised, cell with vacuum): from 4.6 min (60 atoms, 28 k-points, 9 steps) to 13 min (80 atoms, 28 k-points, 10 steps) on 16 vCPUs (AMD EPYC), summing to 37 min.", "r²SCAN single point, 10 runs (spin-polarised): from 2.0 min (20 atoms, 800 k-points) to 11 min (40 atoms, 480 k-points) on 16 vCPUs, summing to 54 min.", "r²SCAN single point with band energies (40 atoms, 100 k-points, bands at 38 k-points, spin-polarised, cell with vacuum): 4.8 min on 16 vCPUs (AMD EPYC).", "Together these used 30 vCPU-hours.", "These runs were for 5 cuts of its faces together."]}}